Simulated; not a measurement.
{"material": "amorphous SiO₂/largely crystalline HfO₂ with an oxide layer of 75% Po and 25% Dy", "family": "dipole layers between amorphous silica and largely crystalline hafnia", "design": {"dopant": "Dy", "codopant": "Po", "share": 75}, "added_cations_1e14_per_cm2": {"Dy": 1.81, "Po": 5.44}, "method": "Learned potentials made this structure. NEP89 quenched the two films, and PET-MAD relaxed them, and then, with every mass set to 25 u, melted the middle of the stack at 5000 K, held it at 3200 K for 4.5 ps, cooled it to 1400 K in 9 ps and then to 100 K, and relaxed it. r²SCAN in our DFT code at 500 eV (PAW, Γ point, dipole correction) then relaxed it for up to 12 steps, towards 0.12 eV/Å. Atoms tagged 0 stayed where the potentials put them, and those tagged 2 moved as one body. The undoped stacks' and crystalline oxides' values were calculated beforehand in our DFT code, with the same PAW files. A threshold shift is the vacuum step of a blank, which is the same stack with a layer of HfO₂, less this stack's. The learned potential is poor for open 4f shells, so it melted Y in place of Dy, and only the DFT relaxation tells the two apart. There Dy is trivalent, with its 4f electrons held in the core, so their levels are left out of the gap.", "check_against_measurements": "This method missed its check: for six elements, differences between mean shifts were 0.32 V off, where 0.25 was allowed and predicting no change gives 0.44. That supports a large change's direction, and not its size. The other quantities are unchecked. Measured with Dy alone, in other stacks: about −0.25 V from a 1 nm cap, of which an unknown share reached the interface (Van Elshocht et al., Journal of Vacuum Science and Technology B 27, 209, 2009). No measured shift was compared for Po.", "limits": "There is no silicon channel, gate metal or fixed charge, and the layer was put at the interface by hand. The potentials have no explicit long-range electrostatics. PET-MAD's energies favour large dipoles more than r²SCAN's do, so it probably exaggerates differences between layers. The slab's free faces can set its gap. The melt's height is fixed by an assumed volume for each oxide, which the added thickness mostly repeats.", "note": "This is one small glass. Its step scatters from glass to glass by 0.6 to 1.2 V, depending on the layer, so only the mean of many is a prediction. A state's shares are as our DFT code divides it among the atoms, and another division would give other shares.", "caution": "Some of these results are doubtful; see the notes after them.", "zero_of_the_shifts": "The blank only adds HfO₂ to HfO₂, which should shift nothing, yet its vacuum step lies 0.26 ± 0.05 V from that of the stack with no layer, for an unknown cause. So the zero of these shifts is unsure by about that much, and those from the blank were mostly more negative than the measured ones.", "threshold_shift_of_all_cells_V": {"mean": -0.756, "standard_error": 0.068, "cells": 127, "mean_from_the_stack_with_no_layer": -0.495}, "r2SCAN": {"vacuum_step_hafnia_less_silica_eV": 0.645, "slab_gap_eV": 2.203, "highest_filled_state_shares": {"Si": 0.0, "O": 0.95, "Hf": 0.05, "Dy": 0.0, "Po": 0.0}, "lowest_empty_state_shares": {"Si": 0.01, "O": 0.46, "Hf": 0.03, "Dy": 0.0, "Po": 0.49}, "threshold_shift_V": -2.424, "largest_force_left_eV_per_angstrom": 0.074, "dopants": {"Dy": {"effective_coordination_number": 5.07, "oxygen_bond_angstrom": 2.277, "share_of_its_oxygens_on_Si": 0.45, "share_of_its_oxygens_on_Hf": 0.82}, "Po": {"effective_coordination_number": 3.92, "oxygen_bond_angstrom": 2.114, "share_of_its_oxygens_on_Si": 0.4, "share_of_its_oxygens_on_Hf": 0.55}}, "Si_O_Si_bridges": 40, "oxygens_on_one_Si": 16, "O_O_bonds": 0}, "structure_from_the_learned_potentials": {"cell_angstrom": [10.5, 10.5, 30.0], "elements": "Si O O Si O O O O O O O O O O Si O O O O Si O Si O Si O O O Si O O Si O Si Si O O O O O Si O O Si Si Si Si Si O O O O O O Si Si O O O Si Si Si Si O O O O O O Si Si O O O O O Hf O O Hf Hf O O O Hf Hf O Hf O Hf O O Hf O O O O O O O O O O Hf Hf O Hf O Hf Hf Hf O O Hf O O O O O O O O Hf O O O O O O Hf O O Hf O Hf Hf O Hf O Hf Hf Hf O O O Dy Po O O O O Po O O O Dy O Po O Po O O O Po O Po O O", "tags": "01100000110010110111111101010010011001101110101111100110110000110000011012222112121222122211122222122121112111112111221112112121122211112221212211111111111111111111111", "positions_angstrom": [[5.218, 5.362, 8.254], [2.858, 4.729, 18.533], [9.408, 10.118, 18.559], [4.324, 3.213, 6.365], [1.137, 1.319, 6.181], [6.629, 0.207, 6.384], [0.399, 10.289, 8.335], [4.559, 6.758, 7.695], [2.475, 4.748, 9.845], [1.471, 2.67, 13.683], [2.836, 3.386, 5.723], [2.194, 7.564, 6.911], [2.582, 7.031, 11.071], [7.838, 1.337, 8.501], [2.088, 3.161, 9.603], [9.001, 4.073, 10.234], [4.456, 1.588, 6.494], [5.88, 8.318, 9.76], [7.742, 8.001, 14.482], [1.504, 7.422, 16.693], [5.586, 5.657, 9.809], [4.716, 9.47, 9.639], [3.323, 2.272, 10.149], [9.754, 2.843, 11.024], [0.028, 6.51, 5.763], [0.953, 8.81, 10.32], [10.154, 7.907, 7.916], [2.352, 8.639, 11.127], [5.563, 3.87, 5.489], [4.366, 4.037, 7.788], [9.78, 3.312, 16.775], [4.326, 9.26, 6.543], [7.028, 4.199, 6.191], [9.294, 5.469, 9.424], [8.066, 6.524, 9.71], [3.38, 8.829, 8.907], [7.637, 2.713, 6.399], [3.734, 9.585, 11.016], [9.652, 2.912, 12.638], [1.472, 2.885, 6.46], [1.46, 4.98, 12.256], [6.61, 6.976, 11.92], [6.613, 1.07, 12.127], [0.607, 7.782, 6.593], [2.236, 4.064, 13.355], [0.201, 0.11, 6.714], [6.584, 6.922, 10.334], [8.19, 5.456, 15.515], [7.191, 1.288, 19.239], [2.809, 7.727, 17.587], [4.635, 8.934, 13.535], [1.792, 2.91, 8.051], [9.182, 0.542, 6.402], [1.621, 5.728, 10.83], [8.236, 0.438, 9.818], [9.522, 5.233, 7.812], [6.914, 0.236, 10.741], [3.414, 2.618, 16.524], [10.381, 8.952, 9.148], [7.81, 1.194, 6.899], [5.103, 0.162, 6.936], [3.623, 8.076, 7.482], [0.184, 6.051, 10.119], [9.256, 1.365, 10.634], [5.194, 0.178, 8.543], [0.514, 9.245, 5.879], [6.644, 5.122, 7.486], [0.252, 3.848, 5.987], [9.777, 5.136, 6.225], [10.358, 2.405, 14.038], [3.765, 3.724, 12.865], [8.309, 4.967, 5.503], [2.424, 4.896, 14.708], [5.525, 8.666, 22.686], [5.526, 5.947, 22.502], [2.029, 7.201, 24.083], [2.027, 5.948, 22.502], [5.06, 8.094, 15.888], [2.004, 0.366, 20.244], [5.523, 1.946, 24.075], [2.242, 10.358, 15.374], [3.773, 0.653, 24.44], [3.739, 9.973, 20.744], [7.274, 9.783, 22.972], [0.276, 4.538, 22.989], [2.022, 3.421, 22.693], [4.822, 7.182, 17.791], [7.272, 3.093, 24.509], [9.022, 1.946, 24.078], [9.025, 3.424, 22.696], [8.397, 6.52, 19.394], [6.337, 4.715, 16.211], [0.865, 5.961, 16.931], [7.274, 8.347, 24.505], [2.018, 0.697, 22.488], [9.029, 5.952, 22.508], [9.022, 0.699, 22.489], [2.027, 8.668, 22.685], [6.115, 3.689, 18.038], [0.273, 3.092, 24.511], [5.523, 0.695, 22.488], [9.45, 2.436, 19.954], [3.775, 4.536, 22.982], [3.454, 0.739, 16.861], [5.743, 8.553, 19.085], [5.557, 0.244, 19.992], [3.777, 8.349, 24.504], [2.075, 4.14, 20.216], [9.032, 4.304, 19.877], [2.348, 4.269, 16.702], [0.275, 10.124, 20.84], [3.841, 4.486, 20.951], [5.526, 7.199, 24.084], [1.952, 7.605, 15.072], [0.244, 4.786, 20.747], [1.966, 0.228, 18.169], [7.272, 0.651, 24.444], [3.778, 5.904, 24.457], [9.891, 3.52, 15.151], [10.192, 0.924, 14.611], [7.274, 9.809, 20.861], [3.776, 9.784, 22.968], [5.331, 6.044, 19.493], [4.775, 2.048, 20.139], [7.276, 5.904, 24.462], [5.101, 0.48, 17.942], [9.026, 8.67, 22.694], [4.798, 0.436, 15.208], [8.908, 0.52, 20.182], [5.526, 3.42, 22.69], [0.283, 5.905, 24.465], [2.022, 1.946, 24.076], [5.954, 5.659, 14.279], [5.478, 3.84, 19.909], [6.893, 1.562, 17.201], [7.333, 10.323, 16.322], [0.277, 9.786, 22.97], [0.27, 0.651, 24.445], [9.028, 7.203, 24.09], [6.41, 9.519, 14.839], [7.275, 4.538, 22.987], [0.134, 8.402, 16.59], [3.773, 3.093, 24.505], [0.28, 8.349, 24.504], [8.874, 6.693, 17.21], [3.451, 0.117, 13.657], [6.662, 2.848, 15.706], [10.095, 7.072, 13.293], [1.878, 2.268, 20.055], [7.059, 0.223, 13.382], [7.946, 6.233, 13.55], [9.172, 4.476, 17.786], [6.938, 2.654, 11.892], [0.817, 3.006, 17.192], [10.491, 0.288, 16.934], [8.901, 9.448, 9.651], [6.735, 7.256, 20.421], [6.674, 6.493, 17.266], [4.89, 3.196, 11.256], [4.949, 1.282, 12.072], [0.791, 2.88, 10.512], [1.921, 9.063, 12.673], [0.374, 8.68, 14.139], [8.942, 1.964, 17.086], [4.183, 6.825, 14.494], [4.306, 5.592, 16.349], [7.232, 4.344, 20.797]]}, "structure_after_r2SCAN": {"cell_angstrom": [10.5, 10.5, 30.0], "elements": "Si O O Si O O O O O O O O O O Si O O O O Si O Si O Si O O O Si O O Si O Si Si O O O O O Si O O Si Si Si Si Si O O O O O O Si Si O O O Si Si Si Si O O O O O O Si Si O O O O O Hf O O Hf Hf O O O Hf Hf O Hf O Hf O O Hf O O O O O O O O O O Hf Hf O Hf O Hf Hf Hf O O Hf O O O O O O O O Hf O O O O O O Hf O O Hf O Hf Hf O Hf O Hf Hf Hf O O O Dy Po O O O O Po O O O Dy O Po O Po O O O Po O Po O O", "tags": "01100000110010110111111101010010011001101110101111100110110000110000011012222112121222122211122222122121112111112111221112112121122211112221212211111111111111111111111", "positions_angstrom": [[5.218, 5.362, 8.254], [2.866, 5.271, 18.556], [9.502, 10.512, 18.57], [4.324, 3.213, 6.365], [1.137, 1.319, 6.181], [6.629, 0.207, 6.384], [0.399, 10.289, 8.335], [4.559, 6.758, 7.695], [2.435, 4.838, 9.828], [1.487, 2.937, 13.778], [2.836, 3.386, 5.723], [2.194, 7.564, 6.911], [2.574, 7.135, 11.093], [7.838, 1.337, 8.501], [2.112, 3.231, 9.593], [9.065, 4.099, 10.202], [4.456, 1.588, 6.494], [5.888, 8.338, 9.727], [7.736, 8.366, 14.451], [1.584, 7.846, 16.706], [5.58, 5.669, 9.804], [4.716, 9.479, 9.628], [3.402, 2.416, 10.119], [9.8, 2.88, 11.017], [0.028, 6.51, 5.763], [0.956, 8.874, 10.326], [10.154, 7.907, 7.916], [2.354, 8.753, 11.16], [5.563, 3.87, 5.489], [4.366, 4.037, 7.788], [9.83, 3.701, 16.739], [4.326, 9.26, 6.543], [7.028, 4.199, 6.191], [9.302, 5.508, 9.416], [8.057, 6.538, 9.671], [3.38, 8.829, 8.907], [7.637, 2.713, 6.399], [3.76, 9.66, 10.988], [9.689, 2.991, 12.619], [1.472, 2.885, 6.46], [1.434, 5.116, 12.259], [6.622, 7.002, 11.894], [6.627, 1.25, 12.083], [0.607, 7.782, 6.593], [2.258, 4.316, 13.421], [0.201, 0.11, 6.714], [6.588, 6.95, 10.324], [8.262, 5.837, 15.578], [7.298, 1.747, 19.29], [2.877, 8.168, 17.602], [4.679, 9.254, 13.568], [1.792, 2.91, 8.051], [9.182, 0.542, 6.402], [1.608, 5.838, 10.829], [8.248, 0.467, 9.834], [9.522, 5.233, 7.812], [6.921, 0.305, 10.762], [3.534, 3.063, 16.595], [10.381, 8.952, 9.148], [7.81, 1.194, 6.899], [5.103, 0.162, 6.936], [3.623, 8.076, 7.482], [0.168, 6.15, 10.111], [9.284, 1.402, 10.627], [5.194, 0.178, 8.543], [0.514, 9.245, 5.879], [6.644, 5.122, 7.486], [0.252, 3.848, 5.987], [9.777, 5.136, 6.225], [10.372, 2.641, 14.074], [3.756, 3.911, 12.888], [8.309, 4.967, 5.503], [2.483, 5.234, 14.709], [5.698, 9.152, 22.692], [5.699, 6.434, 22.507], [2.201, 7.688, 24.089], [2.2, 6.434, 22.507], [5.109, 8.494, 15.94], [2.182, 0.926, 20.306], [5.696, 2.432, 24.081], [2.325, 10.722, 15.443], [3.946, 1.14, 24.445], [3.88, 10.426, 20.763], [7.447, 10.27, 22.978], [0.448, 5.025, 22.995], [2.195, 3.908, 22.699], [4.901, 7.594, 17.892], [7.444, 3.58, 24.515], [9.194, 2.433, 24.083], [9.197, 3.911, 22.702], [8.509, 6.938, 19.402], [6.394, 5.095, 16.299], [0.931, 6.39, 16.921], [7.447, 8.834, 24.511], [2.191, 1.184, 22.494], [9.202, 6.439, 22.514], [9.194, 1.186, 22.494], [2.2, 9.155, 22.691], [6.226, 4.072, 18.094], [0.445, 3.579, 24.516], [5.696, 1.182, 22.493], [9.571, 2.861, 19.925], [3.947, 5.022, 22.988], [3.571, 1.174, 16.902], [5.811, 8.95, 19.154], [5.691, 0.652, 20.039], [3.949, 8.836, 24.51], [2.218, 4.674, 20.29], [9.186, 4.722, 19.894], [2.428, 4.693, 16.749], [0.455, 10.648, 20.827], [4.028, 4.939, 20.953], [5.698, 7.686, 24.09], [2.043, 8.0, 15.09], [0.363, 5.245, 20.771], [2.1, 0.722, 18.209], [7.444, 1.138, 24.45], [3.951, 6.391, 24.462], [9.838, 3.816, 15.091], [10.246, 1.171, 14.684], [7.431, 10.23, 20.857], [3.948, 10.271, 22.974], [5.474, 6.416, 19.509], [4.839, 2.443, 20.149], [7.448, 6.391, 24.468], [5.212, 0.9, 17.954], [9.198, 9.157, 22.7], [4.848, 0.842, 15.162], [9.06, 0.937, 20.206], [5.698, 3.907, 22.696], [0.456, 6.392, 24.471], [2.194, 2.432, 24.082], [5.996, 6.004, 14.348], [5.636, 4.202, 20.006], [6.999, 1.984, 17.261], [7.378, 10.723, 16.353], [0.449, 10.273, 22.976], [0.443, 1.138, 24.451], [9.2, 7.69, 24.096], [6.462, 9.903, 14.903], [7.447, 5.025, 22.993], [0.205, 8.825, 16.552], [3.945, 3.58, 24.511], [0.452, 8.836, 24.51], [8.972, 7.095, 17.266], [3.479, 0.39, 13.711], [6.756, 3.256, 15.738], [10.127, 7.368, 13.487], [1.981, 2.822, 20.018], [7.137, 0.536, 13.387], [8.015, 6.557, 13.648], [9.28, 4.874, 17.774], [6.936, 2.809, 11.709], [0.89, 3.4, 17.067], [10.651, 0.717, 17.008], [8.905, 9.47, 9.662], [6.855, 7.631, 20.444], [6.742, 6.926, 17.284], [4.867, 3.364, 11.29], [4.958, 1.46, 12.106], [0.849, 2.886, 10.527], [1.936, 9.263, 12.665], [0.43, 9.015, 14.204], [9.037, 2.346, 17.11], [4.278, 7.178, 14.582], [4.355, 5.979, 16.406], [7.398, 4.808, 20.817]]}, "notes_on_the_results": {"known_limit": "Where our DFT code holds a lanthanide's 4f shell in the core, it uses pslibrary's PAW files with an added f projector. That projector was set by agreement with VASP, so a repeat in VASP isn't wholly independent. "}, "run_times": ["melt and quench of 2 cells with the learned potential PET-MAD, 64 runs (167 atoms): 2,096 to 4,806 s each on 4 vCPUs (AMD EPYC, Intel Xeon).", "r²SCAN relaxation in our DFT code, 128 runs (167 atoms): 538 to 2,374 s each on 16 vCPUs (AMD EPYC, Intel Xeon).", "HSE06 single point in our DFT code, 4 runs (167 atoms): 766 to 1,958 s each on 16 vCPUs (AMD EPYC, Intel Xeon)."]}